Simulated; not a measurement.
{"material": "amorphous Si₅₉B₃₁Ti₁₀ oxide", "family": "silicate glasses and oxynitrides", "design": {"base": "Si", "second": "Ti", "second_percent": 10, "third": "B", "third_percent": 31, "fourth": null, "fourth_percent": 0, "nitrogen": 0}, "nominal_atomic_percent": {"B": 10.9, "O": 64.85, "Si": 20.74, "Ti": 3.51}, "method": "One cell of this glass, which learned potentials quenched from the melt and DFT then relaxed. One cell's values scatter about the glass's. Springs kept the hot anions from pairing. So fast a quench leaves more disorder than a real glass has, and the composition may really crystallise or unmix. VASP then calculated the cells in r²SCAN+rVV10 at one k-point, without spin. A learned potential proposes how the ions follow a strain or a field, and directions in which it slides are pinned. That can leave one cell's modulus a fifth too high. The moduli are Voigt's averages, an upper bound. Neighbours are counted within 1.32 times the cation's usual distance to its three nearest anions, and their means are over the cations. The mean bond length averages each kind of bond's median. The formation energy is from the elements' crystals and molecules, with no correction. The electrons' responses are plain r²SCAN's. The spectrum is of independent electrons on a finer mesh, with the empty bands raised by HSE06's shift. Tauc's line is fitted where α is 30,000 to 100,000 per cm, and no gap is given where it ends well below the cells' lowest transitions. The index is at 633 nm, from ε∞ in a finite field, with that spectrum's dispersion.", "check_against_measurements": {"summary": "Against measurements on dense films and bulk glasses of oxides and oxynitrides, this method's mean error, and its root-mean-square error in a change, were: density 1% low and 5% (45 cases); Young's modulus 18% low and 21% (29 cases); index 1% high and 3% (34 cases); dielectric constant κ 3% low and 37% (76 cases); Tauc gap 13% low and 23% (31 cases, and 1 with no value). Over amorphous materials of all sorts, they were 1% high and 2% for 50 bond lengths, and 1% high and 13% for 53 coordination numbers. No formation energy or thermal conductivity was compared.", "properties": {"density": {"bar": "met", "least_change_taken_as_resolved": "12%"}, "Young's modulus": {"bar": "missed, with an error in a change of 21% (23% among films), against a bar of 11% and 64% for predicting no change", "least_change_taken_as_resolved": "26%"}, "refractive index": {"bar": "missed, with an error in a change of 4.1% among films, against a bar of 3.5% and 19% for predicting no change", "least_change_taken_as_resolved": "7%"}, "dielectric constant κ": {"bar": "missed, with an error in a change of 37% (45% among films), against a bar of 15% and 90% for predicting no change", "least_change_taken_as_resolved": "57%"}, "Tauc gap": {"bar": "missed, with an error in a change of 23%, against a bar of 9% and 39% for predicting no change", "least_change_taken_as_resolved": "26%"}, "mean bond length": {"bar": "missed, with an error in a change of 2.7% among films, against a bar of 2% and 22% for predicting no change", "least_change_taken_as_resolved": "4%"}, "mean coordination number": {"bar": "missed, with an error in a change of 13% (15% among films), against a bar of 10% and 69% for predicting no change", "least_change_taken_as_resolved": "17%"}}}, "atoms_in_the_cell": {"B": 12, "O": 66, "Si": 21, "Ti": 3}, "density_g_per_cm3": 1.932, "youngs_modulus_gpa": 35.771, "mean_coordination": 3.667, "mean_bond_length_angstrom": 1.57, "formation_energy_ev_per_atom": -2.821, "static_dielectric_constant": 3.638, "refractive_index": 1.458, "tauc_gap_ev": 5.701, "bulk_modulus_gpa": 22.713, "shear_modulus_gpa": 14.453, "electronic_dielectric_constant": 2.096, "hse06_gap_between_levels_at_gamma_ev": 5.111, "failures": [], "structure_from_the_learned_potential": {"cubic_cell_side_angstrom": 11.776, "positions_angstrom": {"B": [[6.164, 1.362, 9.348], [2.783, 2.978, 2.694], [3.193, 7.932, 11.397], [0.229, 5.432, 11.166], [5.795, 10.821, 9.09], [4.711, 7.331, 7.371], [8.107, 6.589, 10.764], [2.845, 10.857, 7.338], [0.558, 11.295, 7.645], [4.122, 2.651, 9.166], [0.624, 1.598, 6.435], [10.725, 6.068, 4.121]], "O": [[8.814, 1.844, 5.006], [4.022, 5.024, 0.723], [10.475, 8.209, 9.344], [2.583, 8.587, 10.412], [11.645, 10.487, 8.487], [11.391, 3.991, 2.098], [9.569, 6.164, 4.833], [5.054, 0.156, 3.783], [9.394, 1.562, 7.478], [6.569, 10.164, 5.341], [7.803, 8.849, 7.31], [11.094, 4.881, 10.323], [9.932, 0.554, 9.845], [11.352, 2.089, 5.73], [4.512, 2.222, 5.696], [8.504, 5.459, 10.162], [11.648, 5.084, 4.441], [1.892, 1.841, 6.016], [9.067, 6.213, 7.431], [1.219, 8.205, 8.258], [7.384, 7.824, 2.625], [8.441, 10.169, 10.063], [0.311, 9.025, 1.629], [8.129, 0.835, 2.746], [5.149, 6.119, 6.924], [3.552, 3.046, 10.328], [3.271, 9.972, 8.29], [10.971, 6.87, 3.038], [1.82, 3.428, 3.566], [5.013, 4.574, 4.76], [9.423, 3.912, 0.35], [10.248, 10.961, 2.242], [2.452, 2.796, 1.367], [4.901, 6.882, 2.303], [4.488, 7.441, 11.414], [2.601, 7.464, 0.825], [5.998, 7.027, 4.657], [7.112, 9.076, 0.327], [3.699, 7.356, 8.293], [7.355, 5.081, 5.801], [5.211, 8.509, 6.883], [8.643, 0.018, 0.317], [7.74, 7.667, 9.943], [9.534, 8.635, 1.294], [10.299, 1.7, 1.509], [9.373, 3.116, 9.579], [5.472, 0.216, 9.703], [9.649, 3.944, 6.353], [11.656, 6.474, 0.207], [5.495, 2.512, 9.11], [6.534, 2.633, 3.942], [1.529, 5.789, 2.476], [1.565, 10.756, 6.85], [3.675, 0.073, 6.936], [8.845, 3.391, 2.866], [0.335, 0.853, 7.574], [10.613, 8.552, 6.955], [7.508, 1.293, 9.275], [5.878, 9.64, 9.812], [8.074, 6.674, 0.347], [4.053, 2.766, 3.098], [5.262, 9.225, 3.324], [10.736, 10.377, 11.501], [1.489, 4.917, 11.179], [3.345, 2.42, 8.078], [6.131, 10.834, 7.777]], "Si": [[10.0, 3.277, 1.716], [6.453, 9.549, 6.845], [5.023, 2.987, 4.368], [9.473, 11.159, 10.84], [9.598, 4.335, 10.579], [8.037, 2.194, 3.646], [5.602, 10.568, 4.134], [8.056, 8.066, 1.194], [0.726, 4.545, 3.163], [10.713, 9.754, 1.242], [9.805, 2.363, 6.15], [9.325, 0.424, 1.734], [9.057, 1.647, 9.037], [4.057, 6.585, 0.999], [7.252, 9.163, 10.498], [11.522, 8.868, 8.284], [2.703, 8.531, 8.788], [3.37, 1.65, 6.651], [8.927, 5.344, 6.082], [5.898, 7.73, 3.234], [5.884, 5.675, 5.538]], "Ti": [[0.497, 7.169, 1.75], [9.218, 7.898, 7.973], [2.833, 3.869, 11.746]]}}, "structure_relaxed_by_dft": {"cubic_cell_side_angstrom": 11.815, "positions_angstrom": {"B": [[6.186, 1.354, 9.383], [2.796, 3.001, 2.718], [3.205, 7.971, 11.431], [0.229, 5.434, 11.22], [5.827, 10.842, 9.117], [4.735, 7.361, 7.392], [8.157, 6.603, 10.78], [2.863, 10.906, 7.367], [0.561, 11.329, 7.659], [4.133, 2.644, 9.211], [0.623, 1.623, 6.46], [10.755, 6.091, 4.128]], "O": [[8.862, 1.859, 5.009], [4.028, 5.053, 0.705], [10.518, 8.242, 9.394], [2.609, 8.628, 10.441], [11.685, 10.513, 8.499], [11.418, 3.996, 2.112], [9.613, 6.203, 4.866], [5.014, 0.143, 3.869], [9.415, 1.59, 7.499], [6.588, 10.18, 5.358], [7.85, 8.876, 7.326], [11.139, 4.869, 10.374], [9.951, 0.538, 9.859], [11.389, 2.145, 5.767], [4.523, 2.25, 5.725], [8.558, 5.47, 10.179], [11.679, 5.105, 4.443], [1.898, 1.861, 6.059], [9.101, 6.243, 7.468], [1.233, 8.237, 8.297], [7.394, 7.811, 2.606], [8.458, 10.199, 10.094], [0.304, 9.051, 1.623], [8.165, 0.839, 2.751], [5.163, 6.148, 6.932], [3.559, 3.032, 10.38], [3.287, 10.013, 8.316], [10.987, 6.889, 3.031], [1.821, 3.457, 3.576], [5.056, 4.589, 4.771], [9.457, 3.928, 0.352], [10.276, 10.997, 2.229], [2.474, 2.822, 1.382], [4.883, 6.924, 2.313], [4.506, 7.481, 11.466], [2.592, 7.486, 0.815], [5.994, 7.06, 4.658], [7.141, 9.078, 0.312], [3.719, 7.399, 8.314], [7.384, 5.142, 5.815], [5.254, 8.536, 6.914], [8.673, 0.023, 0.31], [7.789, 7.687, 9.961], [9.556, 8.664, 1.312], [10.324, 1.708, 1.509], [9.405, 3.102, 9.632], [5.499, 0.2, 9.726], [9.653, 3.97, 6.369], [11.682, 6.483, 0.214], [5.506, 2.503, 9.163], [6.556, 2.615, 3.967], [1.515, 5.814, 2.472], [1.582, 10.8, 6.875], [3.69, 0.091, 6.974], [8.866, 3.395, 2.866], [0.312, 0.844, 7.574], [10.656, 8.559, 7.002], [7.531, 1.295, 9.298], [5.908, 9.652, 9.831], [8.128, 6.692, 0.326], [4.065, 2.789, 3.13], [5.318, 9.27, 3.313], [10.749, 10.397, 11.531], [1.496, 4.924, 11.25], [3.361, 2.429, 8.115], [6.171, 10.857, 7.803]], "Si": [[10.026, 3.288, 1.719], [6.492, 9.575, 6.866], [5.048, 2.997, 4.393], [9.493, 11.19, 10.867], [9.635, 4.334, 10.613], [8.064, 2.197, 3.656], [5.609, 10.598, 4.163], [8.087, 8.074, 1.187], [0.719, 4.566, 3.164], [10.739, 9.779, 1.238], [9.832, 2.39, 6.169], [9.355, 0.426, 1.73], [9.078, 1.645, 9.061], [4.051, 6.615, 1.0], [7.278, 9.176, 10.52], [11.569, 8.889, 8.328], [2.723, 8.571, 8.817], [3.383, 1.667, 6.681], [8.955, 5.384, 6.109], [5.911, 7.755, 3.23], [5.904, 5.709, 5.548]], "Ti": [[0.473, 7.192, 1.751], [9.254, 7.929, 8.015], [2.849, 3.874, 11.79]]}}, "run_times": ["melt and quench on the learned potential PET-MAD-S 1.6, 6 runs (97 to 102 atoms): 3,377 to 8,002 s each on 4 vCPUs (AMD EPYC, Intel Xeon).", "r²SCAN+rVV10 relaxation in VASP, 6 runs (97 to 102 atoms): 286 to 1,701 s each on 16 vCPUs (AMD EPYC, Intel Xeon).", "r²SCAN response to a field in VASP, 4 runs (97 to 102 atoms): 1,452 to 1,757 s each on 16 vCPUs (AMD EPYC, Intel Xeon).", "r²SCAN response to a field in VASP (again, by damped steps, as the Born charges had missed their sum rule), with no result: 1,890 s on 16 vCPUs (AMD EPYC).", "r²SCAN+rVV10 elastic constants in VASP, 6 runs (97 to 102 atoms): 870 to 1,732 s each on 16 vCPUs (AMD EPYC, Intel Xeon).", "HSE06 levels in VASP, 4 runs (97 to 102 atoms): 116 to 154 s each on 16 vCPUs (AMD EPYC, Intel Xeon).", "r²SCAN optical spectrum in VASP, 4 runs (97 to 102 atoms): 466 to 735 s each on 16 vCPUs (AMD EPYC, Intel Xeon).", "r²SCAN response to a field in VASP (again, by damped steps, as the Born charges had missed their sum rule), 2 runs (100 to 102 atoms): 1,111 to 1,145 s each on 16 vCPUs (Intel Xeon).", "r²SCAN+rVV10 force constants in VASP, 3 runs (100 to 102 atoms): 518 to 911 s each on 16 vCPUs (AMD EPYC, Intel Xeon)."]}